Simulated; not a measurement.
{"formula": "LiP5", "space_group": "Pna2_1", "property": "Pockels effect", "method": {"name": "r²SCAN perturbation theory for χ⁽²⁾, the Raman tensors, the Born charges and the vibrations at Γ, in a clamped cell at 0 K and at low optical frequency", "program": "The DFT code, with our own scripts for combining those by Veithen, Gonze and Ghosez's formula", "known_error": "In our tests on ten bulk crystals with gaps over 1.5 eV in r²SCAN, a main entry was typically 16% from the measured one and 0.6 to 1.3 times it, but three or four times off against films of AlN and GaN, and other entries were rougher."}, "notes": ["r is in Voigt's notation, with x, y and z along a, b and c. Symmetry gives the entries that aren't listed, and all change sign in the inverted crystal.", "Each largest value is over all polarisations of the light and directions of the field. The field's sense, which isn't given, is the one that makes r positive, and its parts' signs follow that.", "A field E changes the refractive index n by −n³rE/2.", "The remaining notes are on the crystal's structure and ground state.", "The gap in r²SCAN is typically 20 to 30% too narrow, by our tests."], "structure": {"cell": {"a": 10.52, "b": 6.689, "c": 6.588}, "sites": [["Li", "4a", 0.0781, 0.0373, 0], ["P", "4a", 0.0854, 0.5836, 0.3738], ["P", "4a", 0.0927, 0.5953, 0.858], ["P", "4a", 0.1304, 0.1105, 0.6306], ["P", "4a", 0.1915, 0.4459, 0.1154], ["P", "4a", 0.1919, 0.4214, 0.6154]], "relaxed_in": "r²SCAN", "starting_structure": "a measured one from the Crystallography Open Database"}, "values": {"largest_r_pm_per_V": 1.51, "largest_n3r_pm_per_V": 47.6, "largest_n3r_over_the_permittivity_along_the_field_pm_per_V": 3.94, "of_the_largest_r": {"light_polarised": "along c", "field": "along c", "electrons_part_pm_per_V": 0.48, "ions_part_pm_per_V": 1.04, "clamped_permittivity_along_the_field": 12.1, "vibrations_that_give_most": [{"frequency_cm-1": 85, "part_pm_per_V": 0.68, "kinetic_energy": "70% on Li and 30% on P"}, {"frequency_cm-1": 292, "part_pm_per_V": 0.14, "kinetic_energy": "65% on P and 35% on Li"}]}, "r_pm_per_V": {"r33": -1.51, "r42": 0.86, "r51": 0.35, "r23": -0.18, "r13": -0.11}, "electrons_parts_pm_per_V": {"r33": -0.48, "r42": -0.02, "r51": -0.03, "r23": -0.03, "r13": -0.03}, "ions_parts_pm_per_V": {"r33": -1.04, "r42": 0.88, "r51": 0.38, "r23": -0.15, "r13": -0.08}, "refractive_indices_for_light_polarised": {"along a": 3.115, "along b": 2.949, "along c": 3.155}}, "ground_state": {"method": "r²SCAN", "program": "dft", "energy_above_hull_meV_per_atom": 13, "magnetic_order": "none"}, "notes_on_the_results": {"notes": ["The electrons' response keeps r²SCAN's own gap, which is about 1.6 eV on its k-mesh, though a mesh can miss the band edges. The cell is clamped, as above its acoustic resonances, so the part that a piezoelectric strain adds is left out.", "An assumed error of 0.06 eV/Å² in the force constants could change the largest r by about 0.19 pm/V.", "The product n³r is largest for about the same light and field as r.", "The ratio of n³r to the clamped permittivity along the field is largest for about the same light and field as r."]}, "run_times": {"this_property": ["r²SCAN DFPT Raman tensors and χ⁽²⁾ with their ground state (24 atoms, 48 k-points, 144-point k-mesh for the density and further k-points of its own for the field's response): 7.0 min on 16 vCPUs (Intel Xeon).", "r²SCAN DFPT Γ-point phonons, permittivity and Born charges with their ground state (24 atoms, 36 k-points, further k-points of its own for the field's response): 2.0 min on 16 vCPUs (AMD EPYC).", "Together these used 2.4 vCPU-hours."]}}